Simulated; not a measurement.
{"formula": "FeAl2O4", "space_group": "Fd-3m", "property": "the elastic constants, and the bulk, shear and Young's moduli", "method": {"name": "small strains, starting from the crystal as relaxed in revPBE+D3", "program": "our DFT code", "run_in": "revPBE+D3", "as_run": ["Our DFT code strained the relaxed crystal, in revPBE+D3."], "in_general": "The cell is strained slightly along each independent direction, its atoms are relaxed, and the elastic constants are read from the stresses, in the ground state's own method and magnetic order. The moduli are Hill's means for a dense polycrystal at 0 K. They say how a perfect crystal gives at first, and nothing of when it yields or breaks. Our DFT code, VASP or ABINIT gives the forces and stresses, and our own scripts fit the constants to them. Outside our DFT code they also relax the atoms, and they correct VASP's stress for its cutoff.", "caveats": ["The ground state's runs didn't search the filling of the open d or f shell, so a state of lower energy, perhaps with a gap, may have been missed."]}, "notes": ["Our DFT code strained the relaxed crystal, in revPBE+D3."], "caution": "Some of these results are doubtful; see the notes after them.", "structure": {"origin_choice": 2, "cell": {"a": 8.149}, "sites": [["Fe", "8a", 0.125, 0.125, 0.125], ["Al", "16d", 0.5, 0.5, 0.5], ["O", "32e", 0.2647, 0.2647, 0.2647]], "relaxed_in": "revPBE+D3", "starting_structure": "a calculated one from the Materials Project"}, "values": {"bulk_modulus_in_GPa": 193, "shear_modulus_in_GPa": 74, "Young's_modulus_in_GPa": 196}, "notes_on_the_results": {"notes": ["Elastic constants in GPa (atoms relaxed under strains of about 2%, averaged over magnetic domains): C₁₁ = 253, C₁₂ = 162, C₄₄ = 102.", "A polycrystal, by Hill's mean: bulk modulus 193 GPa, shear modulus 73.9 GPa, Young's modulus 196 GPa, Poisson's ratio 0.33.", "A strain moves atoms by up to 0.07 Å, so a constant may depend on the strain's size."], "on_the_method": {"caveats": ["D3's coefficients change steeply with this crystal's size, which may have given it a false cell, energy, modulus or magnetic order."]}}, "run_times": {"this_calculation": ["Our DFT code, revPBE+D3 relaxation in a fixed cell for the elastic constants, 5 runs (14 atoms, 12×12×12 k-mesh, spin-polarised): from 1.9 min (1 step) to 5.5 min (5 steps) on 16 vCPUs, summing to 18 min.", "Our DFT code, revPBE+D3 single point for the elastic constants (14 atoms, 12×12×12 k-mesh, spin-polarised): 62 s on 16 vCPUs (Intel Xeon).", "Together these used 5.1 vCPU-hours."]}}